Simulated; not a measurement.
{"material": "amorphous B₅₀Si₅₀ oxynitride with 15% N", "nominal_atomic_percent": {"B": 19.03, "N": 9.29, "O": 52.65, "Si": 19.03}, "how_its_cells_were_made": "The learned potential PET-MAD-S 1.6 cooled 6 melts of about 100 atoms (starting temperature 3800 to 4500 K) at 100 to 120 K/ps, with its pressure corrected to DFT's, to 45% of their starting temperature, and then to 300 K in a few ps. VASP, in r²SCAN+rVV10 without spin, then relaxed each glass's atoms and volume at 0 K. Springs kept the hot anions from pairing. So fast a quench leaves more disorder than a real glass has, and the composition may really crystallise or unmix.", "caution": "Some of these results are doubtful; see the notes after them.", "cell": "Number 3 of 6. One cell's values scatter about the glass's.", "atoms_in_the_cell": {"B": 20, "N": 10, "O": 53, "Si": 19}, "structure": {"method": "A learned potential's quench, last relaxed in r²SCAN+rVV10 by our DFT code.", "cubic_cell_side_angstrom": 10.702, "positions_angstrom": {"B": [[10.41, 10.13, 4.6], [9.81, 7.16, 3.74], [3.99, 8.46, 2.69], [8.05, 3.93, 1.26], [6.48, 0.56, 6.43], [8.13, 5.85, 2.71], [3.88, 7.57, 8.75], [2.81, 2.4, 8.72], [9.89, 2.39, 0.52], [4.02, 0.21, 5.68], [0.55, 6.13, 10.41], [0.54, 1.63, 2.49], [0.83, 5.63, 3.63], [7.05, 4.55, 5.78], [7.04, 9.04, 6.05], [10.37, 3.44, 4.22], [9.53, 2.93, 8.55], [6.26, 4.79, 10.46], [2.45, 4.51, 10.35], [9.24, 9.51, 2.29]], "N": [[0.08, 1.4, 1.15], [9.65, 2.3, 9.84], [9.58, 1.79, 7.58], [4.7, 5.2, 2.82], [6.91, 9.99, 7.09], [8.72, 6.97, 2.89], [7.54, 4.64, 2.46], [5.89, 6.12, 0.37], [3.55, 7.58, 1.63], [3.04, 9.3, 3.45]], "O": [[0.25, 2.72, 3.24], [3.24, 3.64, 4.9], [7.39, 1.47, 5.97], [6.21, 4.12, 4.79], [3.64, 1.05, 2.04], [5.15, 0.78, 6.19], [7.22, 8.44, 9.62], [2.12, 5.34, 3.32], [5.51, 4.41, 9.4], [8.21, 0.04, 9.29], [8.05, 5.42, 5.49], [5.72, 2.75, 2.59], [2.3, 2.55, 7.43], [1.18, 7.22, 0.19], [1.15, 4.91, 10.24], [2.03, 5.08, 6.67], [3.06, 7.17, 7.76], [9.57, 0.28, 5.24], [3.36, 8.26, 9.8], [10.02, 9.55, 3.42], [7.88, 9.42, 2.3], [3.93, 6.12, 5.25], [3.49, 1.26, 9.06], [4.37, 3.95, 7.21], [1.8, 9.69, 0.7], [0.12, 10.59, 9.55], [3.42, 0.92, 4.66], [5.43, 1.59, 0.31], [9.42, 4.24, 8.27], [5.99, 0.27, 2.71], [7.53, 5.97, 9.12], [5.19, 7.24, 8.65], [7.33, 7.74, 6.32], [9.94, 6.23, 10.04], [6.92, 4.11, 7.07], [5.36, 8.47, 2.9], [9.46, 2.91, 5.1], [1.92, 7.59, 5.52], [10.67, 4.77, 4.29], [9.68, 7.48, 5.07], [1.34, 0.68, 3.04], [6.87, 9.5, 4.76], [0.39, 6.86, 3.28], [9.25, 3.32, 1.33], [9.87, 9.57, 1.08], [3.36, 5.17, 0.41], [3.45, 9.72, 6.06], [5.55, 10.35, 9.34], [2.79, 3.37, 9.68], [5.92, 2.07, 8.46], [7.25, 3.92, 0.17], [9.43, 6.68, 7.48], [0.92, 9.88, 5.16]], "Si": [[2.43, 8.2, 0.43], [5.71, 3.62, 8.01], [5.21, 1.41, 1.9], [3.51, 5.05, 4.07], [8.63, 6.81, 6.09], [9.59, 0.81, 9.0], [2.95, 3.73, 6.51], [2.88, 0.31, 3.25], [6.55, 9.54, 3.19], [6.05, 4.2, 3.18], [6.99, 9.82, 8.8], [2.31, 9.06, 5.03], [9.03, 1.61, 5.98], [2.76, 6.5, 6.35], [0.37, 10.47, 0.47], [5.05, 1.15, 9.51], [9.1, 5.75, 8.75], [4.4, 6.07, 1.31], [6.43, 7.03, 9.68]]}}, "density": {"method": "The volume that VASP's r²SCAN+rVV10 gave after the learned potential's quench.", "known_error": "It was 4% from the measured density (root mean square) in 45 oxide glasses and dense films.", "g_per_cm3": 2.35}, "thermal_conductivity": {"method": "Calculated by the harmonic theory of Allen and Feldman, in r²SCAN+rVV10 without spin, by our plane-wave PAW DFT code. That relaxed the cell's atoms again at its volume, to 0.003 eV/Å, and found its force constants by perturbation theory, at 500 eV and Γ. They were interpolated to 4×4×4 wavevectors, with the long-ranged forces of the Born charges. A mode's diffusivity sums its couplings to the others by the heat flux, and we gave that sum's delta function a Gaussian's standard deviation of 1.8 meV, which is four spacings of the lower half of the modes. The modes have Bose–Einstein statistics, and the structure is frozen at every temperature. Anharmonicity, the long free paths of sound waves, any electrons' heat and a film's interfaces are left out.", "known_error": "It usually reads low, and it failed its check on films. For about 55 bulk oxide glasses at room temperature, it gave a median 0.8 of the measured value, and 0.65 to 1.1 for eight in ten. About a quarter of those were measured as diffusivities, which we multiplied by our own heat capacities. For 19 oxide and nitride films the median was 0.8 too, but that range was 0.5 to 1.6, and it predicted the changes between one laboratory's films no better than assuming none. In–Zn and In–Ga–Zn oxides read 0.45 to 0.75, and no oxide of Hf or Zr could be checked. Other temperatures are nearly unchecked, and the cold values can be much lower still, as Si₃N₄'s was at 100 K.", "at_300_k_w_per_m_k": 0.877, "along_x_y_and_z_at_300_k_w_per_m_k": [0.844, 0.868, 0.92], "by_temperature_w_per_m_k": {"100 K": 0.415, "150 K": 0.582, "200 K": 0.707, "250 K": 0.802, "300 K": 0.877, "400 K": 0.987, "500 K": 1.06, "600 K": 1.11}}, "dielectric_response": {"method": "Perturbation theory in r²SCAN+rVV10 by our DFT code, on a shifted 2×2×2 mesh, with the ions' part from the harmonic modes at Γ. One soft mode can dominate that part in a cell.", "known_error": "These weren't themselves checked against measurements. In 356 oxide cells both constants were a median 2% above those of a method in VASP, whose static constant erred by about 25% against measured oxides. That one was 1.6 to 1.8 times too high for five of nine films with much La or Zr, and only 0.4 to 0.6 of the four highest measured constants, those of Nb₂O₅, SrTa₂O₆, LaLuO₃ and a bismuth borate.", "electronic_dielectric_constant": 2.53, "static_dielectric_constant": 4.55, "mean_born_charges_e": {"B": 2.29, "N": -1.95, "O": -1.68, "Si": 3.32}}, "notes_on_the_results": {"caution": ["In this cell, as last relaxed in r²SCAN+rVV10 by our DFT code, boron has only two neighbours within 2 Å at 1 of 20 sites. The learned potential's fast quench often leaves such atoms, which a real glass needn't have. In r²SCAN+rVV10, cells with them typically have a harmonic mode at 1,800 to 2,100 cm⁻¹, which cells without them lack."]}, "run_times": ["r²SCAN+rVV10 relaxation, perturbation theory with a field and Allen–Feldman sums in our DFT code (102 atoms): 368 s on 16 vCPUs (AMD EPYC)."]}